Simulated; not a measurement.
{"reaction": "Hf(NMe2)3(NC4H8) → Hf(NMe2)3 + NC4H8", "what": "Loss of NC4H8 from tris(dimethylamido)(pyrrolidino)hafnium as a radical, in the gas", "ligands": {"NMe2": "dimethylamido", "NC4H8": "pyrrolidino"}, "about": "Each species is calculated as one uncharged molecule in vacuum, in its lowest form found, whatever its form in a real solid, liquid or vapour. Molecules are chosen to fill series, and some have never been made.", "series": ["Loss of NC4H8 from M(NMe2)3(NC4H8) as a radical, in the gas", "Loss of X from Hf(NMe2)3X as a radical, in the gas"], "method": {"program": "The DFT code, in Gaussian basis sets, with all electrons and scalar relativity (X2C).", "structures": "Shapes, conformers and spins were searched with the learned potential OrbMol-v2. The lowest few of each spin were then relaxed in PBE0-D3(BJ), which also gave the harmonic vibrations. That used x2c-TZVPPall on C and H, and the energies' basis on other atoms.", "energies": "Single points on those structures, each with a search for lower electronic states, in x2c-TZVPPall (quadruple zeta from K on) with added diffuse functions, and with no counterpoise correction. Open shells are unrestricted, and so is a singlet where that lowers it. Each species has the spin that is lowest in ωB97M-V, which is the main method. ωB97M(2) is a double hybrid. Its second-order term can fail badly for a partly filled d shell, above all in the first row.", "CCSD(T)": "On restricted Hartree–Fock orbitals, in x2c-TZVPPall, plus MP2's change on going to x2c-QZVPPall with added diffuse functions. Hf to Hg instead have cc-pwCVTZ-PP and cc-pwCVQZ-PP, with core potentials. The valence is correlated, with any shells just under it, and the rest is frozen. It isn't extrapolated to a complete basis.", "thermal_terms": "An ideal gas at 1 bar, of rigid rotors with PBE0-D3(BJ)'s unscaled harmonic vibrations. The entropy of modes under about 100 cm⁻¹ is damped by Grimme's formula. Only one conformer counts, so entropies and free energies of floppy molecules are rough. All the methods share these terms, and the spin–orbit shift.", "charges_and_bond_orders": "Intrinsic charges and spin populations come from the DFT code's own form of intrinsic atomic orbitals, and bond orders are Wiberg–Mayer indices in similar orbitals.", "spin_orbit_coupling": "Its shift is that of self-consistent two-component PBE0, in a triple-zeta basis with spin–orbit core potentials on heavy atoms. A light degenerate radical has its first-order lowering instead, and a free F, Cl or Br atom has its hydride's shift plus that lowering (an atom's from the DFT code's built-in PBE atom)."}, "check_against_measurements": "This reaction counts as unchecked, as the check had too few cases like it. On 30 measured transition metals' bond enthalpies (nearly all to F, Cl or methyl, and none of them to Zr or Hf), ωB97M-V is off by a mean of 18 kJ/mol (4.8%), and passes the marks that were set beforehand.", "check_of_the_search": "Of 139 random reactions that were searched again, with 2.5 times the effort and other random starts, 0 of 263 species and 2 of 32 saddles came out over 4 kJ/mol lower. The largest fall in a barrier was 41 kJ/mol (13%). The reaction enthalpies moved by a mean of 0.1 kJ/mol (0.04%). That leaves out 1 whose repeat hadn't ended.", "products_less_reactants": {"enthalpy_at_298_K_kJ_per_mol": {"ωB97M-V": 390.3, "PBE0-D3(BJ)": 368.8, "r²SCAN-D4": 356.3, "ωB97M(2)": 395.0, "CCSD(T)": 393.3}, "agreement": "The 5 values agree on its sign. They span 39 kJ/mol, or 10% of ωB97M-V's.", "its_parts_kJ_per_mol": {"ωB97M-V electronic energy": 399.1, "spin–orbit shift": 0.2, "PBE0-D3(BJ) zero-point energy": -7.9, "heating to 298 K": -1.1}, "PBE0-D3(BJ)_entropy_at_298_K_J_per_mol_K": 177, "ωB97M-V_Gibbs_energy_at_1_bar_kJ_per_mol": {"298 K": 338, "500 K": 298, "700 K": 259}, "D3(BJ)_dispersion's_part_of_PBE0's_value_kJ_per_mol": 23.9}, "the_broken_bond_in_PBE0-D3(BJ)": {"ligand": "NC4H8", "distances_Å": {"Hf–N": 2.039}, "bond_order": 0.94, "relaxed_force_constant_N_per_m": 291, "ligand's_intrinsic_charge_e": -0.35, "ligand's_Bader_charge_e": -0.62, "electronic_energy_to_part_the_unrelaxed_fragments_kJ_per_mol": 409, "their_relaxation_afterwards_kJ_per_mol": {"the rest": -17, "the ligand": -15}}, "ceilings_on_the_rate": {"method": "A rough ceiling, as no path was searched: the equilibrium constant, times the rate at which the two products would rejoin if every collision of hard spheres 5 Å across did so, and at most kT/h. A barrier to rejoining, a change of spin or the need to line up makes the real rate lower, perhaps by powers of ten. It's the forward rate alone, in the high-pressure limit, so a small molecule at a reactor's pressure can be far slower, and a surface far faster. The rates aren't checked against measurements, and an error of 10 kJ/mol changes one 8-fold at 300 °C. The methods share their entropies, whose error can be tenfold too, and isn't in the spread.", "200 °C": {"log10_of_the_rate_per_s": {"ωB97M-V": -23.8, "PBE0-D3(BJ)": -21.4, "r²SCAN-D4": -20.1, "ωB97M(2)": -24.3, "CCSD(T)": -24.1}, "spread_across_methods_in_powers_of_ten": 4.3, "in_ωB97M-V": {"set_by": "the products' parting", "ΔH_kJ_per_mol": 388, "log10_of_the_prefactor_of_exp(−ΔH/RT)_per_s": 19.1}}, "300 °C": {"log10_of_the_rate_per_s": {"ωB97M-V": -16.2, "PBE0-D3(BJ)": -14.3, "r²SCAN-D4": -13.1, "ωB97M(2)": -16.6, "CCSD(T)": -16.5}, "spread_across_methods_in_powers_of_ten": 3.5, "in_ωB97M-V": {"set_by": "the products' parting", "ΔH_kJ_per_mol": 387, "log10_of_the_prefactor_of_exp(−ΔH/RT)_per_s": 19.1}}, "400 °C": {"log10_of_the_rate_per_s": {"ωB97M-V": -10.9, "PBE0-D3(BJ)": -9.2, "r²SCAN-D4": -8.2, "ωB97M(2)": -11.2, "CCSD(T)": -11.1}, "spread_across_methods_in_powers_of_ten": 3.0, "in_ωB97M-V": {"set_by": "the products' parting", "ΔH_kJ_per_mol": 386, "log10_of_the_prefactor_of_exp(−ΔH/RT)_per_s": 19.1}}}, "species": [{"species": "Hf(NMe2)3(NC4H8)", "name": "tris(dimethylamido)(pyrrolidino)hafnium", "formula": "C10H26HfN4", "spin": "singlet", "starts_relaxed": {"by the learned potential": 32, "by DFT, until clearly higher": 2}, "in_PBE0-D3(BJ)": {"bonds_to_the_centre": [{"ligand": "NMe2", "count": 3, "distances_Å": {"Hf–N": 2.032}, "bond_order": 0.96, "relaxed_force_constant_N_per_m": 300, "ligand's_intrinsic_charge_e": -0.34}, {"ligand": "NC4H8", "count": 1, "distances_Å": {"Hf–N": 2.039}, "bond_order": 0.94, "relaxed_force_constant_N_per_m": 291, "ligand's_intrinsic_charge_e": -0.35}], "angles_degrees": {"N–Hf–N": [108, 110]}, "centre's_charge_e": {"intrinsic": 1.37, "Bader": 2.45}, "dipole_moment_D": 0.33, "highest_filled_level_eV": -5.72, "orbital_gap_eV": 5.41, "zero_point_energy_kJ_per_mol": 950.1, "entropy_at_298_K_J_per_mol_K": 657, "strongest_harmonic_infrared_bands_[cm⁻¹,km/mol]": [[988, 343], [1291, 159], [2957, 374], [2964, 553], [2995, 307]], "atoms_Å": "Hf 0.000 0.000 0.000; C 0.175 -2.753 -1.540; N 0.808 -1.656 -0.858; C 2.237 -1.829 -0.753; H 0.548 -2.864 -2.568; H -0.905 -2.600 -1.590; H 0.356 -3.711 -1.028; H 2.695 -0.993 -0.213; H 2.502 -2.748 -0.209; H 2.719 -1.884 -1.740; C -0.040 2.901 -0.578; N 0.562 1.666 -1.018; C 1.464 1.853 -2.123; H -0.735 2.726 0.253; H -0.616 3.388 -1.379; H 0.709 3.626 -0.225; H 2.291 2.531 -1.866; H 0.954 2.285 -2.997; H 1.896 0.899 -2.430; C -2.868 0.347 -1.080; N -2.028 -0.199 -0.044; C -2.797 -0.843 0.991; H -3.456 -0.435 -1.582; H -3.583 1.083 -0.682; H -2.268 0.849 -1.843; H -2.145 -1.239 1.774; H -3.501 -0.148 1.472; H -3.389 -1.682 0.596; C 2.269 -0.931 3.352; C 2.550 0.582 3.268; C 1.259 1.169 2.679; N 0.668 0.083 1.925; C 0.854 -1.082 2.769; H 2.987 -1.491 2.753; H 2.328 -1.311 4.373; H 3.390 0.780 2.601; H 2.792 1.019 4.238; H 1.437 2.044 2.050; H 0.591 1.483 3.497; H 0.116 -1.092 3.587; H 0.726 -2.011 2.206"}}, {"species": "Hf(NMe2)3", "name": "tris(dimethylamido)hafnium", "formula": "C6H18HfN3", "spin": "doublet", "⟨S²⟩_in_ωB97M-V": 0.752, "starts_relaxed": {"by the learned potential": 32, "by DFT, until clearly higher": 1}, "in_PBE0-D3(BJ)": {"bonds_to_the_centre": [{"ligand": "NMe2", "count": 3, "distances_Å": {"Hf–N": 2.024}, "bond_order": 1.01, "relaxed_force_constant_N_per_m": 302, "ligand's_intrinsic_charge_e": -0.33}], "angles_degrees": {"N–Hf–N": [120]}, "centre's_charge_e": {"intrinsic": 0.98, "Bader": 1.86}, "centre's_intrinsic_spin_population": 1.04, "dipole_moment_D": 0.32, "highest_filled_level_eV": -4.0, "orbital_gap_eV": 3.04, "zero_point_energy_kJ_per_mol": 639.5, "entropy_at_298_K_J_per_mol_K": 534, "strongest_harmonic_infrared_bands_[cm⁻¹,km/mol]": [[984, 354], [1293, 151], [2971, 678], [3010, 225], [3069, 131]], "atoms_Å": "Hf 0.000 0.000 0.000; C 2.575 1.302 -0.858; N 1.780 0.101 -0.957; C 2.414 -0.897 -1.779; H 2.723 1.781 -1.837; H 3.569 1.097 -0.437; H 2.100 2.036 -0.198; H 3.382 -1.215 -1.366; H 2.600 -0.523 -2.796; H 1.783 -1.784 -1.875; C -2.120 1.656 1.350; N -0.992 1.705 0.450; C -0.739 3.041 -0.024; H -1.969 2.306 2.224; H -3.052 1.972 0.860; H -2.275 0.643 1.735; H 0.094 3.054 -0.732; H -1.612 3.456 -0.546; H -0.493 3.728 0.798; C -0.179 -3.003 0.102; N -0.945 -1.782 0.170; C -2.350 -2.036 0.350; H 0.892 -2.793 0.006; H -0.301 -3.609 1.011; H -0.474 -3.627 -0.754; H -2.553 -2.567 1.292; H -2.920 -1.104 0.363; H -2.756 -2.652 -0.465"}}, {"species": "NC4H8", "name": "the neutral radical of the pyrrolidino ligand", "formula": "C4H8N", "smiles": "C1CC[N]C1", "spin": "doublet", "⟨S²⟩_in_ωB97M-V": 0.754}], "run_times": ["search over shapes, conformers and spins, with the learned potential OrbMol-v2, 3 runs (13 to 41 atoms): 18 to 549 s each on 4 vCPUs (AMD EPYC).", "PBE0-D3(BJ) relaxations and vibrations, in the DFT code, 2 runs (28 to 41 atoms): 367 to 1,089 s each on 16 vCPUs (AMD EPYC).", "single points in four functionals, with PBE0's charges and bond orders, in the DFT code, 2 runs (28 to 41 atoms): 234 to 440 s each on 16 vCPUs (AMD EPYC).", "PBE0-D3(BJ) relaxations and vibrations, in the DFT code (13 atoms): 39 s on 4 vCPUs (AMD EPYC).", "single points in four functionals, with PBE0's charges and bond orders, in the DFT code (13 atoms): 62 s on 4 vCPUs (AMD EPYC).", "PBE0 single points without and with spin–orbit coupling, in the DFT code (41 atoms): 36 s on 16 vCPUs (AMD EPYC).", "CCSD(T) in a triple-zeta basis, and MP2 in a quadruple-zeta one, in the DFT code (41 atoms): 166 s on one H200.", "PBE0 single points without and with spin–orbit coupling, in the DFT code (28 atoms): 122 s on 8 vCPUs (AMD EPYC).", "CCSD(T) in a triple-zeta basis, and MP2 in a quadruple-zeta one, in the DFT code (28 atoms): 174 s on one H100.", "PBE0 single points without and with spin–orbit coupling, in the DFT code (13 atoms): 30 s on 4 vCPUs (AMD EPYC).", "CCSD(T) in a triple-zeta basis, and MP2 in a quadruple-zeta one, in the DFT code (13 atoms): 80 s on 16 vCPUs (AMD EPYC).", "PBE0-D3(BJ) single points of the two unrelaxed fragments, in the DFT code (28 atoms): 25 s on 16 vCPUs (AMD EPYC)."]}